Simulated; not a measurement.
{"formula": "Mn3CoAl4", "space_group": "P4/mmm", "property": "pair of antisites", "of": {"defect": "Al and Mn on each other's sites", "charge": 0}, "method": {"name": "r²SCAN supercell, relaxed in a fixed cell", "program": "dft", "known_error": "It wasn't checked against measurement; in our tests larger cells changed it by up to 0.52 eV, and may change it by more where the two atoms aren't neighbours or leave their sites."}, "notes": ["Two nearby atoms of unlike elements, from among Al, Co and Mn, were exchanged in a ferrimagnetic supercell of 96 atoms that repeats every 10.1 Å, and all atoms were relaxed in the fixed cell.", "An element's sites are numbered in the order in which the structure lists them.", "The remaining notes are on the crystal's structure and ground state.", "r²SCAN puts the magnetic metals Cr, Fe and Co too low in energy beside many of their compounds, so one that has been made can seem unstable, most of all where that element is among its competing phases.", "r²SCAN can give a metal moments that are too large, or that the real one lacks, and can choose the wrong order.", "r²SCAN's large moments on Mn made several metals' volumes over 5% too large in our tests."], "values": {"energy_to_exchange_two_nearby_atoms_eV": 1.0}, "structure": {"cell": {"a": 2.814, "c": 13.357}, "sites": [["Mn", "1a", 0, 0, 0], ["Mn", "2g", 0, 0, 0.2646], ["Co", "1b", 0, 0, 0.5], ["Al", "2h", 0.5, 0.5, 0.1334], ["Al", "2h", 0.5, 0.5, 0.3947]], "relaxed_in": "r²SCAN", "starting_structure": "a calculated one from the Alexandria database"}, "ground_state": {"method": "r²SCAN", "program": "dft", "energy_above_hull_meV_per_atom": 10, "magnetic_order": "ferrimagnetic"}, "notes_on_the_results": {"notes": ["The cheapest pair is Al2–Mn2 (2.64 Å), whose exchange takes 1.00 eV.", "The mean distance to the atoms that were nearest to each site goes from 2.54 to 2.54 Å with Mn on Al2's site (1 Al, 3 Mn and 4 Co, which end at 2.45 to 2.62 Å) and from 2.70 to 2.72 Å with Al on Mn2's site (5 Mn and 7 Al, which end at 2.61 to 2.78 Å).", "The exchanged atoms' moments: Mn −3.4 μB, against +3.1 on its own site. Each is counted in a sphere whose size follows the atom's shortest bond, so part of a change can come from that. It changes the crystal's net moment by −7.57 μB.", "A learned potential (PET-OMat) gave DFT its first guesses, and found no other low minimum by pushing the atoms around this pair, leaving aside any in which it goes back. Also relaxed: Al2–Mn1 (5.63 Å), 0.01 eV higher; Co–Mn1 (6.68 Å), 0.07 eV higher; Co–Mn1 (7.25 Å), 0.09 eV higher; Co–Mn2 (3.14 Å), 0.10 eV higher; Al1–Mn1 (2.67 Å), 0.19 eV higher; Al1–Mn2 (2.65 Å), 0.19 eV higher. Part of that comparison is only on the relaxation's coarser k-points. Further pairs were relaxed only with that potential, which puts Al2–Co (2.44 Å) and Al1–Co (5.29 Å) higher, though it can misrank them."]}, "run_times": {"this_property": ["The learned potential PET-OMat, relaxations of a supercell with an antisite pair (96 atoms, 9 defect positions): 34 s on 16 vCPUs (AMD EPYC).", "r²SCAN relaxation in a fixed cell, 10 runs (96 atoms, 18 k-points, spin-polarised): from 4.3 min (4 steps) to 16 min (6 steps) on 16 vCPUs (Intel Xeon), summing to 79 min.", "r²SCAN single point, 11 runs (spin-polarised): from 1.9 min (8 atoms, 1,680 k-points) to 16 min (96 atoms, 18 k-points) on 16 vCPUs, summing to 59 min.", "r²SCAN single point (8 atoms, 216 k-points, spin-polarised): 30 s on 4 vCPUs (Intel Xeon).", "r²SCAN single point, 5 runs (96 atoms, 140 k-points, spin-polarised): 14 to 22 min each on 32 vCPUs (Intel Xeon), summing to 83 min.", "Together these used 81 vCPU-hours.", "Its runs, timed or not, include those on the perfect crystal."]}}